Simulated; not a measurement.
{"formula": "Ag2Zn4Al", "space_group": "R-3m", "property": "relaxed structure and formation energy", "method": {"name": "r²SCAN", "program": "dft", "known_error": "On alloys and other crystals with few anions or none in our tests, it missed measured formation enthalpies by 0.05 eV per atom and volumes by 1.5% on average. Its competing phases and elements may have used any of our builds. Put on one zero, their energies agreed within 0.13 meV per atom in nine of ten, but about one magnetic run in fifty ended in another state."}, "notes": ["A learned potential took the relaxation's first steps, and DFT finished it. No distortion of lower symmetry was looked for, except any that an order of spins or orbitals brings, so the crystal may be unstable against one.", "The hull is built from a list of measured and predicted phases of these elements, in the same method. Most of those were relaxed by a learned potential and then loosely by DFT, which in a few left the potential's cell as it was.", "In our tests the cohesive energies of 22 transition metals missed by 0.4 eV per atom on average, and a compound carries its elements' errors in proportion.", "The states at the Fermi level are averaged over about 0.1 eV.", "A label such as Zn1 counts that element's sites, in the structure's order.", "The formation energy is relative to fcc Ag, hcp Zn and fcc Al.", "Our list of phases has no other structure of this formula, so none was compared."], "structure": {"cell": {"a": 2.811, "c": 48.61}, "sites": [["Ag", "6c", 0, 0, 0.2345], ["Zn", "6c", 0, 0, 0.1447], ["Zn", "6c", 0, 0, 0.2881], ["Al", "3a", 0, 0, 0]], "relaxed_in": "r²SCAN", "before_relaxation": {"source": "a calculated one from the Alexandria database", "space_group": "R-3m", "cell": {"a": 2.856, "c": 49.176}, "sites": [["Ag", "6c", 0, 0, 0.2346], ["Zn", "6c", 0, 0, 0.1446], ["Zn", "6c", 0, 0, 0.2882], ["Al", "3a", 0, 0, 0]]}}, "values": {"formation_energy_eV_per_atom": 0.076, "energy_above_hull_meV_per_atom": 117, "cohesive_energy_eV_per_atom": 2.1, "band_gap_eV": 0.0, "states_at_fermi_level_per_eV_per_atom": 0.32, "unenhanced_sommerfeld_coefficient_mJ_per_K2_per_mol_of_atoms": 0.75, "density_g_per_cm3": 7.55, "volume_Å3_per_atom": 15.84, "magnetic_order": "none", "dimensions_of_bonding": 3, "is_polar": false, "nearest_neighbours_Å": {"Ag–Zn": 2.61, "Zn–Zn": 2.68, "Zn–Al": 2.73}, "neighbours": {"Ag": "4 Zn (1 at 2.61 and 3 at 2.76 Å) and 6 Ag at 2.81 Å", "Zn1": "9 Zn (3 at 2.68 and 6 at 2.81 Å) and 3 Ag at 2.76 Å [anticuboctahedron]", "Zn2": "1 Ag at 2.61 Å, 3 Al at 2.73 Å and 6 Zn at 2.81 Å", "Al": "6 Zn at 2.73 Å and 6 Al at 2.81 Å [cuboctahedron]"}, "lowest_mixture_of_other_formulas": [{"formula": "AgZn2", "space_group": "Fd-3m", "share_of_atoms": 0.857, "formation_energy_eV_per_atom": -0.048, "structure_is_by_analogy": true}, {"formula": "Al", "share_of_atoms": 0.143}], "energy_above_that_mixture_meV_per_atom": 117}, "notes_on_the_results": {"notes": ["No lower state came from starting with parallel spins."]}, "run_times": {"relaxation_and_ground_state": ["The learned potential PET-MAD, first guess at the structure, which DFT may not use (7 atoms): 13 s on 4 vCPUs (AMD EPYC).", "r²SCAN single point, 5 runs (7 atoms): from 6 s (361 k-points, light settings) to 14 s (361 k-points, spin-polarised, light settings) on 4 vCPUs (AMD EPYC), summing to 48 s.", "r²SCAN relaxation (7 atoms, 338 k-points, 5 steps): 8 s on 4 vCPUs (AMD EPYC).", "r²SCAN single point with band energies (7 atoms, 392 k-points, bands at 266 k-points): 12 s on 16 vCPUs (AMD EPYC).", "Together these used 7.8 vCPU-minutes."]}}